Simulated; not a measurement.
{"formula": "Ba2CeUO6", "space_group": "I4/m", "property": "band gap", "method": {"name": "HSE06, without phonons or spin–orbit coupling", "program": "dft", "known_error": "We have no test on such magnets, and in our tests on four magnetic dioxides of actinides HSE06 missed the measured gap by 0.3 eV on average."}, "notes": ["The least direct gap is taken within one spin.", "Spin–orbit coupling, which is left out, splits a partly filled f shell, and may change this gap markedly.", "Coordinates of k are in the reciprocal axes of the conventional cell.", "The remaining notes are on the crystal's structure and ground state.", "The ground state's moments on uranium are the spins alone, without the orbital moments that spin–orbit coupling brings. The real moments on uranium, and their order, may be quite different, or they may vanish.", "r²SCAN+U can choose the wrong magnetic order, or give one to a crystal that really has none."], "caution": "The crystal's structure or ground state is in some doubt; see the notes after the results.", "structure": {"cell": {"a": 6.216, "c": 9.013}, "sites": [["Ba", "4d", 0, 0.5, 0.25], ["Ce", "2a", 0, 0, 0], ["U", "2b", 0, 0, 0.5], ["O", "4e", 0, 0, 0.2607], ["O", "8h", 0.1987, 0.3268, 0]], "relaxed_in": "r²SCAN+U (U = 1 eV on Ce and 1 eV on uranium)", "starting_structure": "a calculated one from the Alexandria database"}, "values": {"band_gap_eV": 2.69, "gap_type": "between opposite spins", "valence_top_at": "zone-boundary point k = (0.5, 0.5, 0.5)", "conduction_bottom_at": "zone-boundary point k = (0.5, 0, 0.5)", "least_direct_gap_eV": 2.91, "least_direct_gap_at": "zone-boundary point k = (0.5, 0, 0.5)", "band_gap_with_spin_orbit_eV": null, "sizes_of_the_largest_moments_within_atomic_spheres_μB": {"Ce": 0.93, "U": 0.88}}, "ground_state": {"method": "r²SCAN+U", "program": "dft", "energy_above_hull_meV_per_atom": 7, "band_gap_eV": 1.07, "band_gap_with_spin_orbit_eV": 0.95, "magnetic_order": "ferrimagnetic"}, "notes_on_the_results": {"notes": ["The valence top is in the spin of the positive moments, and the conduction bottom in the other.", "HSE06 with spin–orbit coupling isn't set up here for magnets. The change that the coupling makes in r²SCAN+U would leave a gap of 2.57 eV, but what it does to this partly filled shell there needn't hold in HSE06.", "The remaining notes are on the crystal's structure and ground state.", "The crystal lies 7 meV per atom above another structure of this formula, one built by analogy with a form of Ba₂GdMoO₆, in space group P-1."]}, "run_times": {"this_property": ["HSE06 single point, 2 runs (10 atoms, 4×4×4 k-mesh, spin-polarised): 38 to 79 s each on 16 vCPUs.", "PBEsol+U single point, 2 runs (10 atoms, 16 k-points, spin-polarised): 19 to 22 s each on 4 vCPUs (Intel Xeon).", "PBEsol+U search for the lowest filling of the orbitals (10 atoms, 16 k-points, spin-polarised, light settings): 25 s on 4 vCPUs (Intel Xeon).", "Together these used 36 vCPU-minutes."]}}